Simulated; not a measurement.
{"formula": "C10H11MnO3", "space_group": "P2_1/m", "property": "effective masses", "method": {"name": "r²SCAN+rVV10 without spin–orbit coupling or phonons, as the bare bands' conductivity masses, averaged over each edge's carriers at 300 K", "program": "The DFT code and BoltzTraP2 26.3.1"}, "notes": ["A carrier's mass is the harmonic mean over directions.", "The distance to the next band is the least at one k-point, among the states within 0.1 eV of the edge.", "A density-of-states mass gives the effective density of states at 300 K, and can lie under the conductivity mass where a band isn't parabolic.", "Coordinates of k are in the reciprocal axes of the conventional cell.", "The remaining notes are on the crystal's structure and ground state.", "In a crystal of molecules, the gap in r²SCAN+rVV10 was typically 35 to 45% narrower than by G₀W₀ in our tests."], "caution": "Some of these results are doubtful; see the notes after them.", "structure": {"cell": {"a": 5.743, "b": 13.034, "c": 6.319, "beta": 96.41}, "sites": [["Mn", "2e", 0.0949, 0.25, 0.0395], ["H", "2e", 0.3573, 0.25, 0.4664], ["H", "4f", 0.166, 0.5656, 0.8782], ["H", "4f", 0.2052, 0.001, 0.2414], ["H", "4f", 0.2027, 0.0268, 0.5144], ["H", "4f", 0.2834, 0.6835, 0.7818], ["H", "4f", 0.4269, 0.0787, 0.3782], ["C", "2e", 0.1835, 0.25, 0.3796], ["C", "2e", 0.8773, 0.25, 0.8162], ["C", "4f", 0.0877, 0.1526, 0.3153], ["C", "4f", 0.1293, 0.6408, 0.8093], ["C", "4f", 0.2408, 0.06, 0.3632], ["C", "4f", 0.2781, 0.1564, 0.9373], ["O", "2e", 0.7327, 0.25, 0.6742], ["O", "4f", 0.4002, 0.0979, 0.868]], "relaxed_in": "r²SCAN+rVV10", "starting_structure": "a measured one from the Crystallography Open Database"}, "values": {"electron_mass_mₑ": 8.6, "electron_masses_by_direction_mₑ": {"along b": 6.4, "at 10° from [101]": 9.5, "at 15° from [10−1]": 12}, "electron_density_of_states_mass_mₑ": 7.4, "effective_density_of_conduction_states_at_300_K_per_cm3": 5e+20, "conduction_bottom_at": "Γ", "distance_to_the_next_conduction_band_eV": 0.0, "hole_mass_mₑ": 15, "hole_masses_by_direction_mₑ": {"at 10° from c": 8.7, "along b": 21, "at 10° from the normal to the bc plane": 23}, "hole_density_of_states_mass_mₑ": 13, "effective_density_of_valence_states_at_300_K_per_cm3": 1.2e+21, "valence_top_at": "near k = (0.33, 0, 0.42)", "distance_to_the_next_valence_band_eV": 0.0}, "ground_state": {"method": "r²SCAN+rVV10", "program": "dft", "energy_above_hull_meV_per_atom": 246, "magnetic_order": "none"}, "notes_on_the_results": {"notes": ["HSE06 puts the conduction bottom at zone-boundary point k = (0.5, 0, −0.5), so the electrons' masses may differ from these.", "HSE06 puts the valence top at zone-boundary point k = (0.5, 0, −0.5), so the holes' masses may differ from these.", "The remaining notes are on the crystal's structure and ground state.", "Its volume ends 7% smaller than in the measured structure from which it began. The calculation leaves out thermal and zero-point expansion."], "on_the_method": {"known_error": "We have no test on crystals of molecules or on bands as narrow as its electrons' and holes', whose masses depend strongly on the functional, and whose real carriers often hop as small polarons."}}, "run_times": {"this_property": ["r²SCAN+rVV10 single point with band energies, 6 runs (50 atoms, 20 k-points): from 7 s (bands at 1 k-point) to 43 s (bands at 320 k-points) on 16 vCPUs, summing to 2.4 min.", "BoltzTraP2, band interpolation and Boltzmann transport (50 atoms, 12 bands, 311 irreducible k-points): 6 s on 4 vCPUs (Intel Xeon).", "Together these used 38 vCPU-minutes."]}}